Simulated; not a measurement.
{"defect": "interstitial Cl", "place": "1.3 Å into the amorphous InGa₃Zn₂O₈ from interface 2, amorphous InGa₃Zn₂O₈ over amorphous Al₂O₃", "stack": "amorphous Al₂O₃ on amorphous InGa₃Zn₂O₈", "series": ["an interstitial at one place by the interface (at atom O214) in a stack of amorphous Al₂O₃ on amorphous InGa₃Zn₂O₈, by its element"], "model": "The clean cell has 270 atoms and is 11.0 × 11.0 Å in the plane. It repeats 14 Å of amorphous InGa₃Zn₂O₈ and 11 Å of amorphous Al₂O₃, with no vacuum. The periodic stack has 14 Å of amorphous InGa₃Zn₂O₈ and 11 Å of amorphous Al₂O₃, with two abrupt interfaces and no hydrogen. Both glasses were melted and quenched together, with walls to keep their cations from mixing, on the learned potential NEP89, and then annealed on the learned potential PET-MAD, while a restraint kept the layers from polarising along the normal. This one was chosen from 8 that r²SCAN relaxed, by their energies, gaps, built-in fields and odd coordinations. It was quenched as InGaZnO₄, and Ga then replaced half of the In, evenly in depth and on the sites with fewer neighbours. r²SCAN aged it by keeping whichever of 1022 local disturbances lowered it, and relaxed its atoms and its period at a fixed area. The glass rearranged on that replacement, with atoms moving by up to 2.2 Å, so a site may have other neighbours than in the InGaZnO₄ stack. It is one model of many possible local structures.", "method": "Plane-wave PAW DFT in our DFT code, with waves that fade out about a cutoff of 510 eV and end at 561, the one k-point (¼, ¼, ¼) and 0.01 eV of Gaussian smearing. The meta-GGA r²SCAN and the screened hybrid HSE06 each relaxed all the atoms, at a fixed lattice. The learned potential PET-MAD, which knows no charge, relaxed 80 starts near this site and proposed 32 forms. Rough neutral single points, and then the relaxed states' orbitals, suggested which charges could be stable with the Fermi level between about 0.0 and 4.5 eV on HSE06's scale below. No charge past ±4 was tried, nor past ±2 in a cell that differs from the clean one only by an O atom or an added H. r²SCAN relaxed the likeliest forms, and some that were built by rule, with the charge +1, 0 or −1. In each charge that it held, it also relaxed any new form among the lowest two that another learned potential found from those forms and 32 or more distortions. That search had two rounds, whose starts and forms are counted together, repeats included. The second had more and other distortions, and handed up to twice as many forms to r²SCAN. HSE06 relaxed the lowest of them and further starts, with the charge +1, 0 or −1. Each charge's lowest state was then solved again, in every functional, with a free spin and a search for lower electronic states. A charge counts only if it stays at the defect. Its periodic images are removed by this study's own solution of Komsa and Pasquarello's model, with a Gaussian charge and a fitted dipole between layers of calculated permittivity, lined up at the far atoms. As a check, HSE06 relaxed each state again in a cell of twice the area, without that search. A layer's band edges are calculated apart, in the same functional on a k-mesh, and lined up by the potential at its inner atoms. They are the bulk material's, and lack a thin layer's confinement, though a monolayer's are those of the lone sheet. A crystal's have r²SCAN's shift from spin–orbit coupling, which nothing else has, and a glass's lie in the tails of its bands. No energy has vibrations or temperature.", "known_errors": "Against 10 measured levels of dangling bonds at Si and SiC under SiO₂, HSE06 was 0.58 eV off on average (28% of the gap). That failed our check, as it did no better between like cases than predicting no change. On Si its +1/0 levels were on average 0.31 eV too low (28%), and its 0/−1 levels 0.13 eV too high (12%). On SiC those of a C adatom over a second-layer C, which may not be the measured centre, were 2.01 eV too high (62%). Against 46 measured levels of main-group defects in bulk crystals, placed in the middle of such stacks' channels, HSE06 gave a value for 43, and was 0.13 eV off on average (7% of the gap). That missed our marks, but beat predicting no change between like cases. Against 24 measured levels of transition metals placed likewise, HSE06 was 0.18 eV off on average (13% of the gap). That passed our check. Against 9 measured levels in insulators, which are less surely assigned, HSE06 gave a value for 7, and was 0.54 eV off on average (8% of the insulator's calculated gap), mostly too low. That missed our marks, but beat predicting no change between like cases. Against 36 measured valence offsets at insulators, HSE06 was 0.73 eV off on average (36% of their size), mostly too low. That missed our marks, but beat predicting no change between like cases. HSE06's isotropic hyperfine couplings were a median of 22% from 9 measured ones. That missed our marks, but beat predicting no change between like cases. A 4×4 k-mesh moved r²SCAN's formation energies of seven defects by up to 0.03 eV (about 1%) in a stack on Si that is 12 Å wide, and a Si vacancy's by 0.18 eV (about 5%) in one of 11 Å. The search for forms had one round unless the method says two, and it can miss a lower one, above all in a glass. After one round, a harder search put some charge over 0.1 eV lower in r²SCAN in 18 of 70 random defects, by 0.55 eV on average (19% of those formation energies) and up to 1.3. After two, a third round did so in 8 of 50 others, by 0.47 eV on average (23% of those formation energies) and up to 1.0. A state with fewer than two unpaired electrons had our DFT code's light search for lower electronic states, and its standard one lowered none of 180 such states. In 139 defects, VASP's r²SCAN levels on the same structures differed by 0.02 eV on average (0.8% of the first layer's HSE06 gap).", "notes": ["In HSE06 these atoms have left their sites in the clean stack, by up to 2.7 Å: in charge +1 and 0, Zn48 and O93; in charge −1, O93 and O198. The energies and levels of such a charge include that rearrangement.", "In HSE06's charge −1 the stack has rebonded well beyond the defect, and an atom over 5 Å away has moved by over 1 Å. Its energy and levels include that rearrangement.", "In HSE06's charge +1 the stack's own anions have bonded to each other (O93–O252), which takes two holes. A level that makes such a bond may be the stack's own, and the search reaches it beside only some defects.", "In HSE06's charge +1, 0 and −1 the added atom has pushed one of the stack's own over 2 Å away. The place given is the added atom's, and the trap may lie several Å from it.", "In HSE06's charge +1 the atoms that have moved or rebonded reach nearly or right across the cell, so that form may need its own periodic images. ", "A level within about 1 eV of an edge of amorphous InGa₃Zn₂O₈ may be that of a carrier which the glass traps by itself, beside the defect.", "In HSE06 the valence band of amorphous Al₂O₃ reaches into the gap of amorphous InGa₃Zn₂O₈, to 0.38 eV, so a level or a Fermi level under that lies in that band."], "conventions": "Edges, levels and orbitals count from each functional's own valence edge of amorphous InGa₃Zn₂O₈, where that layer comes nearest to the defect. A formation energy has the Fermi level there, and exchanges atoms with Cl₂ molecules. Atoms keep their numbers in the clean stack. The near atoms' places count from the defect's centre, with z across the layers. Each is at its periodic image nearest that, so a bond may cross the cell's edge. An IAO charge is an atom's charge in our DFT code's intrinsic atomic orbitals. A distortion includes any shift of whole layers against each other, which so small a cell can exaggerate.", "band_edges_eV": {"HSE06": {"amorphous InGa₃Zn₂O₈": {"valence": 0.0, "conduction": 2.86}, "amorphous Al₂O₃": {"valence": 0.38, "conduction": 5.82}}, "HISS": {"amorphous InGa₃Zn₂O₈": {"valence": 0.0, "conduction": 3.81}, "amorphous Al₂O₃": {"valence": 0.34, "conduction": 6.85}}, "TASK": {"amorphous InGa₃Zn₂O₈": {"valence": 0.0, "conduction": 2.71}, "amorphous Al₂O₃": {"valence": 0.28, "conduction": 6.39}}, "r²SCAN": {"amorphous InGa₃Zn₂O₈": {"valence": 0.0, "conduction": 1.71}, "amorphous Al₂O₃": {"valence": 0.35, "conduction": 4.72}}}, "lowest held charges as the Fermi level rises through the gap of amorphous InGa₃Zn₂O₈": {"HSE06": ["+1", "−1"], "HISS": ["+1", "−1"], "TASK": ["+1", "−1"], "r²SCAN": ["+1", "−1"]}, "charge_transition_levels": [{"charges": "+1/0", "eV": {"HSE06": 2.17, "TASK": 0.96, "r²SCAN": 1.03}, "against amorphous InGa₃Zn₂O₈": {"in the gap": ["HSE06", "TASK", "r²SCAN"]}, "in_HSE06": {"both_charges_can_be_the_lowest": false, "mass_weighted_distortion_angstrom_root_u": 12.6, "note": "The two charges differ in their bonds, so the distortion and any relaxation energy include that rebonding, which may have a barrier.", "from the edges of amorphous InGa₃Zn₂O₈, eV": {"over_valence": 2.17, "under_conduction": 0.69}, "from the edges of amorphous Al₂O₃, eV": {"over_valence": 1.79, "under_conduction": 3.65}}}, {"charges": "+1/−1", "eV": {"HSE06": 1.67, "HISS": 2.19, "TASK": 0.47, "r²SCAN": 0.69}, "against amorphous InGa₃Zn₂O₈": {"in the gap": ["HSE06", "HISS", "TASK", "r²SCAN"]}, "in_HSE06": {"both_charges_can_be_the_lowest": true, "mass_weighted_distortion_angstrom_root_u": 25.3, "note": "The two charges differ in their bonds, so the distortion and any relaxation energy include that rebonding, which may have a barrier.", "from the edges of amorphous InGa₃Zn₂O₈, eV": {"over_valence": 1.67, "under_conduction": 1.19}, "from the edges of amorphous Al₂O₃, eV": {"over_valence": 1.29, "under_conduction": 4.15}}}, {"charges": "0/−1", "eV": {"HSE06": 1.17, "TASK": -0.01, "r²SCAN": 0.34}, "against amorphous InGa₃Zn₂O₈": {"in the gap": ["HSE06", "r²SCAN"], "under the valence edge": ["TASK"]}, "in_HSE06": {"both_charges_can_be_the_lowest": false, "mass_weighted_distortion_angstrom_root_u": 26.1, "note": "The two charges differ in their bonds, so the distortion and any relaxation energy include that rebonding, which may have a barrier.", "from the edges of amorphous InGa₃Zn₂O₈, eV": {"over_valence": 1.17, "under_conduction": 1.69}, "from the edges of amorphous Al₂O₃, eV": {"over_valence": 0.78, "under_conduction": 4.65}, "eV in a cell of twice the area": 1.16}}], "U = E(q+1) + E(q−1) − 2E(q), in eV, by q": {"0": {"HSE06": -1.01, "TASK": -0.97, "r²SCAN": -0.7}}, "charge_states": [{"charge": "+1", "formation_energy_eV": {"HSE06": -0.72, "HISS": -1.41, "r²SCAN": 0.02}, "in_HSE06": {"net_spin_moment_mu_B": 0, "atoms": [{"atom": "Cl271", "bonds_angstrom": {"In26": 2.485, "Ga9": 2.511, "Zn45": 2.623}, "bond_angles_degrees": [81.0, 108.1, 113.9], "iao_charge": -0.27}, {"atom": "In26", "bonds_angstrom": {"O80": 2.08, "O198": 2.093, "O69": 2.138, "O76": 2.223, "O214": 2.387, "Cl271": 2.485}, "iao_charge": 1.19, "iao_charge_in_the_clean_stack": 1.22}, {"atom": "O93", "bonds_angstrom": {"O252": 1.445, "Ga9": 1.946, "Zn51": 1.998}, "bond_angles_degrees": [107.8, 120.0, 130.8], "iao_charge": -0.54, "iao_charge_in_the_clean_stack": -0.98}, {"atom": "In27", "bonds_angstrom": {"O116": 2.058, "O69": 2.063, "O118": 2.076, "O257": 2.087}, "bond_angles_degrees": [91.8, 95.6, 103.4, 107.9, 119.2, 130.4], "iao_charge": 1.28, "iao_charge_in_the_clean_stack": 1.26}, {"atom": "O252", "bonds_angstrom": {"O93": 1.445, "Al155": 1.898, "Al170": 2.048}, "bond_angles_degrees": [89.7, 105.5, 158.3], "iao_charge": -0.44, "iao_charge_in_the_clean_stack": -0.97}, {"atom": "Ga32", "bonds_angstrom": {"O80": 1.865, "O256": 1.865, "O209": 1.872, "O257": 1.876}, "bond_angles_degrees": [80.8, 100.0, 104.4, 114.1, 114.2, 140.1], "iao_charge": 1.14, "iao_charge_in_the_clean_stack": 1.13}, {"atom": "O135", "bonds_angstrom": {"Al181": 1.761, "Ga34": 1.962, "Ga5": 2.01}, "bond_angles_degrees": [93.8, 131.0, 131.1], "iao_charge": -0.83, "iao_charge_in_the_clean_stack": -0.84}, {"atom": "Ga34", "bonds_angstrom": {"O67": 1.796, "O256": 1.856, "O121": 1.899, "O135": 1.962}, "bond_angles_degrees": [82.8, 89.6, 105.2, 114.7, 117.6, 126.9], "iao_charge": 1.05, "iao_charge_in_the_clean_stack": 1.02}], "new_bonds_angstrom": {"Ga9–Cl271": 2.51, "Ga15–O203": 2.21, "Ga17–O131": 2.02, "Ga19–O128": 1.92, "In26–Cl271": 2.49, "In33–O75": 2.42, "Ga34–O135": 1.96, "Zn42–O195": 2.1, "Zn45–O121": 2.2, "Zn45–Cl271": 2.62, "Zn48–O265": 2.06, "Zn49–O88": 2.13, "Zn51–O93": 2.0, "Zn51–O100": 2.13, "O82–Al176": 2.09, "O93–O252": 1.44, "Al170–O222": 1.92}, "broken_bonds_angstrom": {"In26–O93": 3.41, "In27–O252": 2.86, "Ga32–O135": 2.64, "Ga34–O195": 2.36, "Zn48–O93": 5.6, "Zn49–O80": 2.55, "Zn51–O128": 3.13, "Zn51–O252": 2.8, "O82–Al149": 2.62, "Al165–O222": 2.9}, "largest_move_of_a_host_atom_angstrom": {"within 5 Å": 2.74, "beyond": 0.56}, "included_correction_for_periodic_images_eV": 0.02, "near_atoms_angstrom": {"Cl271": [0.26, -0.28, -0.2], "Zn45": [-0.53, -1.63, 1.9], "In26": [2.66, 0.28, 0.09], "O76": [1.54, 1.88, 1.15], "O135": [-2.52, 1.08, -0.5], "Ga9": [-0.14, -2.51, -1.29], "O121": [-2.41, -0.61, 1.41], "O128": [-0.55, -2.91, 0.48], "Zn48": [0.18, 1.19, 2.77], "O194": [-0.71, 1.01, -2.76], "O214": [1.89, 1.79, -1.59], "Ga5": [-2.93, -0.88, -0.46], "O89": [-1.84, -1.6, -1.96], "O67": [-1.16, 2.19, 1.92], "Al181": [-1.73, 2.08, -1.72], "Ga34": [-2.63, 1.27, 1.45], "O93": [1.7, -2.87, -0.78], "O198": [3.17, -1.36, 1.28], "O69": [3.47, -0.83, -1.55], "Al170": [2.4, -1.54, -2.78], "Zn51": [2.53, -3.13, 1.02], "O80": [4.05, 1.81, -0.12], "O252": [2.66, -3.31, -1.77], "O257": [-4.75, -0.43, -0.28], "O256": [-4.35, 1.94, 1.28], "Ga32": [-5.14, 1.4, -0.33], "In27": [5.08, -2.0, -1.0], "O118": [-4.49, -2.49, -2.43], "Al155": [2.83, -5.18, -1.51], "O209": [-5.49, 2.07, -2.04], "O116": [5.2, -3.55, 0.35]}}, "higher_forms_without_the_electronic_search": {"HSE06": [{"eV_higher": 0.11, "net_spin_moment_mu_B": 0, "new_bonds_angstrom": {"In33–O75": 2.41, "Zn46–O136": 2.3, "Zn48–O265": 2.0, "O93–Cl271": 1.65, "Al170–O222": 2.08}, "broken_bonds_angstrom": {"Zn48–O76": 2.58, "Zn48–O93": 4.18, "Al165–O222": 2.72}}], "r²SCAN": [{"eV_higher": 0.09, "net_spin_moment_mu_B": 0, "new_bonds_angstrom": {"In33–O75": 2.44, "Zn48–O265": 2.03, "O93–Cl271": 1.67, "Al170–O222": 2.08}, "broken_bonds_angstrom": {"Zn48–O76": 2.48, "Zn48–O93": 4.1, "Al165–O222": 2.72}}, {"eV_higher": 0.32, "net_spin_moment_mu_B": 0, "new_bonds_angstrom": {"Ga9–Cl271": 2.66, "In26–O87": 2.35, "In33–O75": 2.4, "Zn45–O93": 2.12, "Zn48–O265": 2.13, "O93–Cl271": 1.67, "Al170–O222": 2.09}, "broken_bonds_angstrom": {"Ga9–O93": 3.36, "Zn48–O76": 2.55, "Al165–O222": 2.72}}, {"eV_higher": 0.81, "net_spin_moment_mu_B": 0, "new_bonds_angstrom": {"Ga9–Cl271": 2.52, "In26–O87": 2.35, "In26–Cl271": 2.63, "Zn45–O93": 2.18, "O82–Al176": 2.14, "O93–Cl271": 1.67, "Al170–O222": 2.11}, "broken_bonds_angstrom": {"Ga9–O93": 2.83, "In26–O93": 3.69, "O82–Al149": 2.57, "Al165–O222": 2.76}}]}}, {"charge": "0", "formation_energy_eV": {"HSE06": 1.46, "r²SCAN": 1.05}, "in_HSE06": {"net_spin_moment_mu_B": 1, "atoms": [{"atom": "Cl271", "bonds_angstrom": {"In26": 2.553, "Zn45": 2.574}, "bond_angles_degrees": [107.9], "iao_charge": -0.31}, {"atom": "O252", "bonds_angstrom": {"Al155": 1.911, "Al170": 1.937, "In27": 2.328}, "bond_angles_degrees": [91.2, 120.2, 148.0], "iao_charge": -0.56, "iao_charge_in_the_clean_stack": -0.97}, {"atom": "O93", "bonds_angstrom": {"Ga9": 1.844, "Al170": 1.879, "Zn51": 2.049}, "bond_angles_degrees": [98.1, 111.6, 140.9], "iao_charge": -0.82, "iao_charge_in_the_clean_stack": -0.98}, {"atom": "In26", "bonds_angstrom": {"O198": 2.089, "O69": 2.135, "O80": 2.184, "O214": 2.301, "O76": 2.302, "Cl271": 2.553}, "iao_charge": 1.19, "iao_charge_in_the_clean_stack": 1.22}, {"atom": "Ga32", "bonds_angstrom": {"O257": 1.852, "O256": 1.855, "O209": 1.882, "O80": 1.899}, "bond_angles_degrees": [79.7, 99.2, 100.3, 118.4, 118.8, 136.5], "iao_charge": 1.13, "iao_charge_in_the_clean_stack": 1.13}, {"atom": "O135", "bonds_angstrom": {"Al181": 1.768, "Ga34": 1.971, "Ga5": 2.025}, "bond_angles_degrees": [93.2, 127.0, 130.7], "iao_charge": -0.83, "iao_charge_in_the_clean_stack": -0.84}, {"atom": "Ga34", "bonds_angstrom": {"O67": 1.792, "O256": 1.828, "O121": 1.908, "O135": 1.971}, "bond_angles_degrees": [84.4, 88.0, 107.3, 112.7, 114.3, 131.6], "iao_charge": 1.05, "iao_charge_in_the_clean_stack": 1.02}, {"atom": "O195", "bonds_angstrom": {"Ga24": 1.866, "Zn50": 1.884, "Zn42": 2.094}, "bond_angles_degrees": [90.9, 95.8, 104.9], "iao_charge": -1.05, "iao_charge_in_the_clean_stack": -0.97}], "new_bonds_angstrom": {"Ga17–O131": 2.04, "Ga19–O128": 2.04, "In26–Cl271": 2.55, "In33–O75": 2.41, "Ga34–O135": 1.97, "Zn42–O195": 2.09, "Zn45–O121": 2.13, "Zn45–Cl271": 2.57, "Zn46–O136": 2.26, "Zn48–O265": 2.08, "Zn51–O93": 2.05, "O82–Al176": 2.13, "O93–Al170": 1.88, "O97–Al187": 1.86, "Al170–O222": 2.02}, "broken_bonds_angstrom": {"In26–O93": 2.53, "Ga32–O135": 2.52, "Ga34–O195": 2.44, "Ga35–O256": 2.71, "Zn46–O77": 2.58, "Zn48–O93": 5.09, "Zn51–O252": 3.01, "O82–Al149": 2.59, "Al165–O222": 2.85, "Al187–O249": 2.43}, "largest_move_of_a_host_atom_angstrom": {"within 5 Å": 2.02, "beyond": 0.53}, "hirshfeld_spins": {"O252": 0.63, "O93": 0.25}, "hyperfine_couplings_MHz": [{"atom": "O252", "isotope": "O-17", "isotropic": -55.2, "principal_values": [-273.3, 52.3, 55.3]}, {"atom": "O93", "isotope": "O-17", "isotropic": -48.4, "principal_values": [-142.4, -1.7, -1.1]}, {"atom": "O120", "isotope": "O-17", "isotropic": -10.3, "principal_values": [-29.5, -0.8, -0.5]}, {"atom": "Al170", "isotope": "Al-27", "isotropic": -23.5, "principal_values": [-24.7, -23.7, -21.9]}], "included_correction_for_periodic_images_eV": 0.0, "near_atoms_angstrom": {"Cl271": [0.0, 0.0, 0.0], "In26": [2.54, 0.2, -0.09], "Zn45": [-0.6, -1.55, 1.97], "Ga9": [-0.17, -2.4, -1.22], "O76": [1.59, 1.9, 1.13], "O93": [1.61, -1.96, -1.03], "O121": [-2.44, -0.62, 1.4], "O135": [-2.63, 1.09, -0.56], "Zn48": [0.17, 1.21, 2.69], "O128": [-0.28, -2.91, 0.58], "O89": [-1.71, -1.53, -1.99], "O194": [-0.73, 1.05, -2.77], "O214": [1.88, 1.81, -1.6], "Ga5": [-2.91, -0.91, -0.49], "O67": [-1.22, 2.19, 1.89], "Al181": [-1.72, 2.09, -1.7], "Ga34": [-2.68, 1.27, 1.4], "O198": [2.97, -1.3, 1.3], "Zn51": [1.94, -2.88, 0.77], "Al170": [2.44, -1.67, -2.69], "O69": [3.66, -0.66, -1.69], "O80": [4.06, 1.77, -0.12], "O257": [-4.74, -0.58, -0.33], "O256": [-4.43, 1.76, 1.25], "O252": [3.19, -3.29, -1.94], "O195": [-3.39, 1.39, 3.73], "Ga32": [-5.14, 1.23, -0.38], "In27": [5.02, -2.12, -1.11], "Al155": [2.95, -5.14, -1.49], "O209": [-5.49, 2.03, -2.05], "Zn50": [-3.65, 0.05, 5.03], "Zn42": [-5.34, 1.3, 2.96], "Ga24": [-3.79, 2.99, 4.61]}}, "change of HSE06's formation energy in a cell of twice the area, eV": 0.09, "higher_forms_without_the_electronic_search": {"HSE06": [{"eV_higher": 0.16, "net_spin_moment_mu_B": 1, "new_bonds_angstrom": {"In33–O75": 2.5, "Zn48–O265": 2.12, "O93–Al170": 1.98, "O97–Al187": 1.93, "Al170–O222": 2.05}, "broken_bonds_angstrom": {"Zn46–O77": 2.49, "Zn48–O93": 4.44, "Al165–O222": 2.71}}], "r²SCAN": [{"eV_higher": 0.12, "net_spin_moment_mu_B": 1, "new_bonds_angstrom": {"Zn48–O265": 2.15, "Zn48–Cl271": 2.66, "O93–Al170": 1.93, "O97–Al187": 1.94, "Al170–O222": 2.05}, "broken_bonds_angstrom": {"Zn48–O93": 4.43, "Al165–O222": 2.71}}]}}, {"charge": "−1", "formation_energy_eV": {"HSE06": 2.62, "HISS": 2.96, "r²SCAN": 1.39}, "in_HSE06": {"net_spin_moment_mu_B": 0, "atoms": [{"atom": "Cl271", "bonds_angstrom": {"Zn48": 2.448, "Ga9": 2.459}, "bond_angles_degrees": [138.3], "iao_charge": -0.34}, {"atom": "Ga4", "bonds_angstrom": {"O198": 1.878, "O93": 1.895, "O127": 1.913, "O232": 1.944, "O87": 2.124}, "iao_charge": 0.97, "iao_charge_in_the_clean_stack": 1.01}, {"atom": "O227", "bonds_angstrom": {"Zn42": 1.956, "Zn58": 1.975, "Zn50": 2.087, "In23": 2.177}, "bond_angles_degrees": [89.7, 96.0, 101.0, 103.1, 121.9, 137.2], "iao_charge": -1.18, "iao_charge_in_the_clean_stack": -1.11}, {"atom": "Ga9", "bonds_angstrom": {"O128": 1.805, "O97": 1.892, "O89": 1.946, "O92": 1.947, "Cl271": 2.459}, "iao_charge": 1.01, "iao_charge_in_the_clean_stack": 1.07}, {"atom": "O93", "bonds_angstrom": {"Ga4": 1.895, "Zn51": 1.944, "Zn45": 2.11, "In26": 2.164}, "bond_angles_degrees": [87.2, 93.4, 109.3, 118.0, 123.8, 126.5], "iao_charge": -1.01, "iao_charge_in_the_clean_stack": -0.98}, {"atom": "In26", "bonds_angstrom": {"O80": 2.08, "O69": 2.11, "O93": 2.164, "O76": 2.268, "O87": 2.308}, "iao_charge": 1.21, "iao_charge_in_the_clean_stack": 1.22}, {"atom": "O198", "bonds_angstrom": {"Ga4": 1.878, "Zn58": 1.96, "In27": 2.175}, "bond_angles_degrees": [103.3, 106.1, 140.0], "iao_charge": -0.98, "iao_charge_in_the_clean_stack": -0.93}, {"atom": "O214", "bonds_angstrom": {"Al177": 1.772, "Al148": 1.914, "Ga28": 1.981}, "bond_angles_degrees": [101.3, 114.7, 117.6], "iao_charge": -0.87, "iao_charge_in_the_clean_stack": -0.85}], "new_bonds_angstrom": {"Ga4–O93": 1.89, "Ga9–Cl271": 2.46, "In26–O87": 2.31, "In27–O198": 2.18, "Zn45–O93": 2.11, "Zn48–Cl271": 2.45, "Zn50–O227": 2.09, "Zn51–O93": 1.94, "Zn58–O198": 1.96, "O82–Al176": 2.16}, "broken_bonds_angstrom": {"Ga4–O227": 2.39, "Ga9–O93": 3.87, "In26–O198": 2.67, "In26–O214": 2.69, "Zn48–O93": 3.31, "Zn51–O198": 3.32, "Zn58–O243": 3.13, "O82–Al149": 2.54}, "largest_move_of_a_host_atom_angstrom": {"within 5 Å": 2.65, "beyond": 1.67}, "included_correction_for_periodic_images_eV": 0.04, "near_atoms_angstrom": {"Cl271": [0.05, -0.18, -0.24], "Zn48": [0.03, 0.78, 2.01], "O76": [1.51, 1.86, 1.07], "Ga9": [-0.32, -2.37, -1.31], "Zn45": [0.36, -2.11, 1.93], "Ga5": [-2.8, -0.59, -0.5], "In26": [2.89, 0.23, 0.3], "O67": [-1.26, 2.11, 1.77], "O89": [-1.84, -1.39, -2.03], "O121": [-2.71, -0.51, 1.4], "O214": [1.91, 1.78, -1.68], "O128": [0.38, -3.08, 0.2], "O93": [2.32, -1.53, 1.41], "O194": [-0.78, 1.19, -2.78], "O135": [-2.77, 1.36, -0.68], "Ga28": [1.16, 3.09, -0.4], "Al181": [-1.73, 2.29, -1.72], "Al177": [0.93, 1.52, -3.14], "O97": [0.83, -2.18, -2.79], "Ga34": [-2.83, 1.24, 2.04], "O69": [3.42, -0.9, -1.4], "Zn51": [2.35, -3.07, 0.22], "O87": [3.49, 0.75, 2.47], "O80": [4.15, 1.81, -0.18], "O92": [-0.89, -4.12, -1.93], "Ga4": [3.73, -1.35, 2.65], "Al148": [3.69, 2.45, -1.91], "Zn58": [-4.32, -1.34, 2.07], "O198": [4.93, -1.23, 1.21], "O127": [3.09, -1.29, 4.45], "In27": [5.19, -2.02, -0.8], "Zn50": [-3.63, -0.22, 4.97], "Zn42": [5.33, 1.08, 3.0], "O232": [4.35, -3.09, 3.25], "O227": [-5.22, -0.69, 3.7], "In23": [5.01, -2.06, 5.21]}}, "change of HSE06's formation energy in a cell of twice the area, eV": 0.08, "higher_forms_without_the_electronic_search": {"r²SCAN": [{"eV_higher": 0.27, "net_spin_moment_mu_B": 0, "new_bonds_angstrom": {"Ga17–O131": 2.06, "Ga19–O128": 1.99, "Zn46–O136": 2.28, "Zn48–Cl271": 2.35, "Zn51–O93": 2.03, "O93–Al170": 1.87, "O97–Al187": 1.83, "Al170–O222": 2.2}, "broken_bonds_angstrom": {"Ga5–O89": 2.3, "Ga9–O97": 2.37, "Zn46–O77": 2.5, "Zn48–O93": 4.28, "Zn51–O128": 2.79, "Al165–O222": 2.75, "Al187–O249": 2.4}}, {"eV_higher": 0.32, "net_spin_moment_mu_B": 0, "new_bonds_angstrom": {"Ga5–Cl271": 2.56, "Zn48–Cl271": 2.46, "Zn51–O93": 2.23, "O93–Al170": 1.82, "O97–Al187": 1.85, "Al170–O222": 2.21}, "broken_bonds_angstrom": {"Zn48–O93": 4.44, "Al165–O222": 2.7, "Al187–O249": 2.34}}]}}], "charges_tried_and_not_held": {"HISS": {"0": "the charge or a change of bonds went elsewhere in the stack"}}, "agreement_of_the_functionals": {"values_of_U_of_one_sign": "1 of 1", "formation_energies_of_one_sign": "2 of 3"}, "run_times": ["r²SCAN relaxation in our DFT code, 21 runs (270 to 271 atoms): 85 to 762 s each on 16 vCPUs (AMD EPYC, AMD EPYC 9755, Intel Xeon, Intel Xeon 6975P-C).", "search of the defect's forms with the learned potential PET-MAD, 2 runs (271 atoms): 576 to 661 s each on 16 vCPUs (AMD EPYC).", "r²SCAN single point with a search for lower states in our DFT code, 6 runs (270 to 271 atoms): 137 to 548 s each on 16 vCPUs (AMD EPYC, AMD EPYC 9755, Intel Xeon, Intel Xeon 6975P-C).", "r²SCAN rough single points on the proposed forms in our DFT code, 4 runs (271 atoms): 142 to 276 s each on 16 vCPUs (AMD EPYC, Intel Xeon).", "relaxations with a learned potential, and not DFT, 6 runs (271 atoms): 6 to 26 s each on one shared H100.", "HSE06 relaxation in our DFT code, 2 runs (270 to 540 atoms): 25 to 29 s each on one H200.", "HSE06 single point with a search for lower states in our DFT code (270 atoms): 588 s on 32 vCPUs (AMD EPYC).", "HSE06 relaxation in our DFT code, 3 runs (271 atoms): 494 to 1,291 s each on 16 vCPUs (AMD EPYC, Intel Xeon).", "HSE06 relaxation in our DFT code, 3 runs (271 atoms): 512 to 748 s each on 32 vCPUs (AMD EPYC).", "HSE06 single point with a search for lower states in our DFT code, 3 runs (271 atoms): 38 to 45 s each on one H100.", "HISS single point with a search for lower states in our DFT code, 3 runs (271 atoms): 52 to 61 s each on one H100.", "HISS single point with a search for lower states in our DFT code (270 atoms): 559 s on 32 vCPUs (AMD EPYC).", "TASK single point with a search for lower states in our DFT code, 3 runs (271 atoms): 13 to 16 s each on one H100.", "TASK single point with a search for lower states in our DFT code (270 atoms): 145 s on 16 vCPUs (AMD EPYC).", "r²SCAN relaxation in our DFT code (270 atoms): 13 s on one H100.", "HSE06 relaxation in our DFT code, 3 runs (541 atoms): 49 to 135 s each on one H100."]}